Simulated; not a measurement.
{"formula": "MnSnO3", "space_group": "R-3", "property": "altermagnetism and spin splitting", "method": {"name": "r²SCAN+U (U = 1.7 eV on Mn)", "program": "dft", "known_error": "Its classing of a given order agreed with a second analysis for all 137 antiferromagnets in our tests, so it is as sure as the calculated order and structure."}, "notes": ["The values leave out spin–orbit coupling.", "The remaining notes are on the crystal's structure and ground state.", "In our tests on oxides of divalent Mn or Ni, the gap in r²SCAN with a U was mostly too narrow, by up to 1.8 eV.", "r²SCAN+U can choose the wrong magnetic order, or give one to a crystal that really has none."], "structure": {"cell": {"a": 5.377, "c": 14.504}, "sites": [["Mn", "6c", 0, 0, 0.137], ["Sn", "6c", 0, 0, 0.3486], ["O", "18f", 0.0174, 0.3088, 0.254]], "relaxed_in": "r²SCAN+U (U = 1.7 eV on Mn)", "starting_structure": "a measured one from the Crystallography Open Database"}, "values": {"is_altermagnet": false, "largest_spin_moment_within_a_sphere_μB": 4.21}, "ground_state": {"method": "r²SCAN+U", "program": "dft", "energy_above_hull_meV_per_atom": 1, "magnetic_order": "antiferromagnetic"}, "notes_on_the_results": {"notes": ["In the calculated order, spins are opposed in all of the Mn–Mn pairs at 3.22 Å and in all at 3.97 Å. The real crystal's pattern can be another.", "It isn't an altermagnet, since an inversion takes one spin's atoms to the other's, which makes the two spins' bands the same at every k-point. None of the orders that were searched is one."]}}